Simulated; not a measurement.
{"material": "amorphous SiO₂/largely crystalline HfO₂ with an oxide layer of 75% Ti and 25% Sr", "family": "dipole layers between amorphous silica and largely crystalline hafnia", "design": {"dopant": "Ti", "codopant": "Sr", "share": 25}, "added_cations_1e14_per_cm2": {"Sr": 1.81, "Ti": 5.44}, "method": "Learned potentials made this structure. NEP89 quenched the two films, and PET-MAD relaxed them, and then, with every mass set to 25 u, melted the middle of the stack at 5000 K, held it at 3200 K for 4.5 ps, cooled it to 1400 K in 9 ps and then to 100 K, and relaxed it. r²SCAN at 500 eV (PAW, Γ point, dipole correction) then relaxed it for up to 12 steps, towards 0.12 eV/Å. Atoms tagged 0 stayed where the potentials put them, and those tagged 2 moved as one body. The undoped stacks' and crystalline oxides' values were calculated beforehand in the DFT code, with the same PAW files. A threshold shift is the vacuum step of a blank, which is the same stack with a layer of HfO₂, less this stack's.", "check_against_measurements": "This method missed its check: for six elements, differences between mean shifts were 0.32 V off, where 0.25 was allowed and predicting no change gives 0.44. That supports a large change's direction, and not its size. The other quantities are unchecked. Measured with Sr alone, in other stacks: the most negative of five caps of unknown dose (Kirsch et al., Applied Physics Letters, 2008), whose shifts were 0.25 to 0.6 V in size (Sivasubramani et al., VLSI Symposium 2007). Measured with Ti alone, in other stacks: about +0.25 V for 1 nm of its oxide (Maeng et al., Applied Physics Letters 96, 082905, 2010).", "limits": "There is no silicon channel, gate metal or fixed charge, and the layer was put at the interface by hand. The potentials have no explicit long-range electrostatics. PET-MAD's energies favour large dipoles more than r²SCAN's do, so it probably exaggerates differences between layers. The slab's free faces can set its gap. The melt's height is fixed by an assumed volume for each oxide, which the added thickness mostly repeats.", "note": "This is one small glass. Its step scatters from glass to glass by 0.6 to 1.2 V, depending on the layer, so only the mean of many is a prediction. A state's shares are as the DFT code divides it among the atoms, and another division would give other shares.", "zero_of_the_shifts": "The blank only adds HfO₂ to HfO₂, which should shift nothing, yet its vacuum step lies 0.26 ± 0.05 V from that of the stack with no layer, for an unknown cause. So the zero of these shifts is unsure by about that much, and those from the blank were mostly more negative than the measured ones.", "threshold_shift_of_all_cells_V": {"mean": -0.443, "standard_error": 0.079, "cells": 128, "mean_from_the_stack_with_no_layer": -0.178}, "r2SCAN": {"vacuum_step_hafnia_less_silica_eV": -0.767, "slab_gap_eV": 2.834, "highest_filled_state_shares": {"O": 0.94, "Si": 0.02, "Hf": 0.02, "Ti": 0.01, "Sr": 0.01}, "lowest_empty_state_shares": {"O": 0.19, "Si": 0.01, "Hf": 0.01, "Ti": 0.79, "Sr": 0.0}, "threshold_shift_V": -0.818, "largest_force_left_eV_per_angstrom": 0.092, "dopants": {"Sr": {"effective_coordination_number": 5.04, "oxygen_bond_angstrom": 2.55, "share_of_its_oxygens_on_Si": 0.55, "share_of_its_oxygens_on_Hf": 0.36}, "Ti": {"effective_coordination_number": 4.36, "oxygen_bond_angstrom": 1.85, "share_of_its_oxygens_on_Si": 0.45, "share_of_its_oxygens_on_Hf": 0.35}}, "Si_O_Si_bridges": 43, "oxygens_on_one_Si": 10, "O_O_bonds": 0}, "structure_from_the_learned_potentials": {"cell_angstrom": [10.5, 10.5, 29.0], "elements": "O O Si O O O O Si O O O Si O O O Si O Si Si O O O O O O O Si O Si Si O O O Si O O Si O Si O Si O O O O Si O O Si O Si O O O O Si O O Si O O Si Si O O Si Si O Si Si O O O Hf O Hf O Hf Hf Hf Hf Hf O O O O O Hf O O O O O O O Hf O Hf O Hf O Hf O O Hf O Hf O Hf O O O Hf O O O O Hf O O O O O Hf O Hf Hf O O O Hf O Hf O O O O Hf O Hf O O O O O O Ti O O O O O Sr Ti O Ti O O O O O O Ti Sr Ti Ti", "tags": "0111011001111001111101001101100101010000011001100000110001111011000011011112221212222212111212112221222111221211112221221212112112111111222221211111111111111111111111", "positions_angstrom": [[8.967, 6.445, 8.354], [7.753, 1.38, 12.73], [0.435, 2.044, 10.917], [5.007, 6.848, 9.861], [9.405, 0.626, 8.24], [8.095, 5.897, 12.494], [9.408, 4.995, 10.537], [9.169, 3.607, 6.485], [5.308, 5.463, 5.527], [5.435, 3.56, 13.378], [8.128, 8.384, 13.271], [7.569, 7.359, 12.117], [3.563, 7.97, 11.851], [7.286, 8.563, 8.118], [1.901, 3.538, 7.767], [1.574, 0.698, 13.462], [8.496, 10.459, 10.615], [1.972, 4.294, 9.167], [9.736, 10.302, 9.571], [2.849, 9.585, 9.948], [4.008, 9.13, 7.607], [3.554, 4.734, 9.336], [6.119, 5.39, 7.959], [0.86, 5.498, 9.028], [4.596, 0.098, 11.604], [6.328, 10.009, 14.406], [3.455, 10.267, 8.602], [9.93, 4.159, 13.062], [3.35, 9.543, 11.484], [6.698, 5.622, 6.407], [3.082, 10.198, 5.445], [0.537, 0.56, 10.211], [2.336, 0.606, 7.779], [7.53, 8.98, 14.664], [7.866, 4.524, 6.06], [0.95, 1.773, 12.444], [9.377, 0.523, 6.614], [7.292, 7.122, 6.052], [1.704, 3.716, 6.165], [3.676, 7.601, 5.312], [1.979, 0.696, 6.184], [2.237, 9.941, 12.63], [5.968, 7.41, 12.271], [3.804, 6.419, 7.491], [4.608, 0.813, 9.125], [4.22, 3.856, 12.378], [6.585, 1.765, 10.506], [8.884, 2.026, 6.161], [8.414, 7.812, 9.029], [9.402, 3.874, 8.07], [4.685, 5.792, 8.682], [0.396, 0.261, 6.036], [1.389, 3.207, 10.278], [0.182, 6.619, 12.415], [2.661, 4.949, 5.602], [9.754, 5.168, 8.975], [0.123, 4.007, 5.803], [9.329, 2.368, 10.869], [8.031, 1.413, 11.164], [4.286, 5.378, 11.847], [7.889, 7.653, 10.553], [7.172, 8.71, 6.484], [9.638, 5.47, 12.097], [4.229, 2.681, 11.225], [8.358, 9.813, 6.115], [4.127, 9.036, 5.99], [3.829, 6.07, 5.908], [2.122, 2.226, 5.608], [4.706, 6.867, 11.457], [5.016, 1.367, 10.619], [5.762, 9.239, 5.818], [9.777, 8.743, 9.167], [3.899, 1.602, 19.898], [7.198, 3.166, 18.224], [3.875, 9.598, 19.942], [3.888, 9.31, 22.154], [0.387, 5.428, 23.634], [2.135, 1.473, 23.257], [3.604, 8.347, 17.996], [7.384, 4.066, 22.164], [5.694, 5.739, 19.574], [2.137, 6.725, 23.262], [9.126, 5.476, 21.682], [7.388, 7.874, 23.688], [9.124, 0.225, 21.671], [0.386, 7.871, 23.684], [4.021, 6.811, 19.39], [0.386, 4.062, 22.159], [7.401, 9.584, 19.989], [5.906, 5.674, 14.944], [0.394, 1.634, 19.806], [5.639, 8.195, 21.873], [2.14, 4.272, 18.122], [2.135, 5.475, 21.678], [9.143, 6.945, 18.018], [0.341, 8.178, 18.364], [7.384, 2.621, 23.686], [7.386, 9.312, 22.154], [9.133, 2.949, 21.87], [9.17, 5.587, 19.552], [9.135, 8.195, 21.87], [0.385, 9.311, 22.155], [7.38, 0.179, 23.628], [9.166, 3.952, 18.114], [7.44, 8.212, 18.329], [0.326, 9.533, 20.005], [9.132, 1.475, 23.256], [5.634, 2.949, 21.872], [2.173, 0.461, 19.578], [5.637, 5.478, 21.68], [6.387, 6.521, 17.677], [5.642, 9.348, 18.045], [0.517, 2.979, 18.275], [8.964, 5.526, 15.353], [3.888, 0.176, 23.627], [2.138, 2.946, 21.867], [0.386, 2.619, 23.679], [9.232, 0.395, 19.508], [5.633, 0.226, 21.668], [3.886, 7.87, 23.684], [6.136, 1.993, 15.252], [2.136, 8.196, 21.87], [7.387, 4.303, 19.958], [5.638, 6.725, 23.267], [7.573, 1.533, 19.353], [3.839, 3.025, 18.462], [5.634, 1.472, 23.257], [7.448, 7.956, 15.897], [3.81, 4.344, 20.085], [0.378, 0.178, 23.627], [5.62, 0.331, 19.495], [10.051, 1.238, 17.44], [2.148, 5.703, 19.543], [9.064, 9.524, 17.988], [1.972, 7.032, 17.956], [5.479, 1.717, 17.934], [7.383, 5.429, 23.644], [9.135, 6.726, 23.266], [3.883, 2.618, 23.686], [3.886, 4.062, 22.161], [2.133, 0.223, 21.674], [0.397, 4.29, 19.983], [3.886, 5.428, 23.636], [7.402, 6.892, 19.908], [0.252, 8.672, 16.293], [0.363, 6.779, 19.879], [5.615, 3.831, 15.197], [8.556, 10.179, 15.225], [2.7, 1.42, 14.41], [8.829, 2.372, 15.061], [0.864, 3.588, 15.643], [3.663, 8.53, 16.11], [1.221, 7.888, 14.098], [7.526, 1.209, 14.477], [3.918, 3.472, 16.015], [2.485, 3.2, 14.909], [2.849, 3.913, 13.303], [2.256, 1.776, 17.924], [2.003, 9.599, 18.118], [5.48, 4.227, 18.264], [7.1, 4.057, 16.352], [0.57, 0.034, 14.514], [9.668, 3.964, 14.834], [4.531, 0.216, 15.837], [7.251, 6.01, 16.042], [10.138, 10.338, 16.187]]}, "structure_after_r2SCAN": {"cell_angstrom": [10.5, 10.5, 29.0], "elements": "O O Si O O O O Si O O O Si O O O Si O Si Si O O O O O O O Si O Si Si O O O Si O O Si O Si O Si O O O O Si O O Si O Si O O O O Si O O Si O O Si Si O O Si Si O Si Si O O O Hf O Hf O Hf Hf Hf Hf Hf O O O O O Hf O O O O O O O Hf O Hf O Hf O Hf O O Hf O Hf O Hf O O O Hf O O O O Hf O O O O O Hf O Hf Hf O O O Hf O Hf O O O O Hf O Hf O O O O O O Ti O O O O O Sr Ti O Ti O O O O O O Ti Sr Ti Ti", "tags": "0111011001111001111101001101100101010000011001100000110001111011000011011112221212222212111212112221222111221211112221221212112112111111222221211111111111111111111111", "positions_angstrom": [[8.967, 6.445, 8.354], [7.74, 1.303, 12.688], [0.437, 2.012, 10.909], [5.035, 6.815, 9.874], [9.405, 0.626, 8.24], [8.26, 5.843, 12.523], [9.467, 4.975, 10.547], [9.169, 3.607, 6.485], [5.308, 5.463, 5.527], [5.491, 3.442, 13.238], [8.188, 8.33, 13.168], [7.638, 7.245, 12.09], [3.674, 7.942, 11.862], [7.286, 8.563, 8.118], [1.901, 3.538, 7.767], [1.588, 0.573, 13.401], [8.478, 10.436, 10.576], [1.965, 4.289, 9.173], [9.74, 10.289, 9.561], [2.883, 9.541, 9.935], [4.008, 9.13, 7.607], [3.548, 4.735, 9.324], [6.119, 5.39, 7.959], [0.86, 5.498, 9.028], [4.658, 0.056, 11.583], [6.351, 9.807, 14.365], [3.455, 10.267, 8.602], [9.981, 3.979, 13.021], [3.42, 9.494, 11.454], [6.698, 5.622, 6.407], [3.082, 10.198, 5.445], [0.546, 0.533, 10.191], [2.336, 0.606, 7.779], [7.578, 8.801, 14.592], [7.866, 4.524, 6.06], [0.956, 1.685, 12.428], [9.377, 0.523, 6.614], [7.292, 7.122, 6.052], [1.704, 3.716, 6.165], [3.676, 7.601, 5.312], [1.979, 0.696, 6.184], [2.281, 9.855, 12.566], [6.044, 7.186, 12.306], [3.804, 6.419, 7.491], [4.608, 0.813, 9.125], [4.21, 3.783, 12.342], [6.588, 1.781, 10.481], [8.884, 2.026, 6.161], [8.414, 7.812, 9.029], [9.402, 3.874, 8.07], [4.685, 5.792, 8.682], [0.396, 0.261, 6.036], [1.385, 3.187, 10.278], [0.419, 6.403, 12.49], [2.661, 4.949, 5.602], [9.754, 5.168, 8.975], [0.123, 4.007, 5.803], [9.332, 2.335, 10.848], [8.028, 1.391, 11.128], [4.227, 5.318, 11.844], [7.884, 7.588, 10.532], [7.172, 8.71, 6.484], [9.785, 5.364, 12.126], [4.177, 2.633, 11.171], [8.358, 9.813, 6.115], [4.127, 9.036, 5.99], [3.829, 6.07, 5.908], [2.122, 2.226, 5.608], [4.751, 6.781, 11.471], [5.03, 1.35, 10.607], [5.762, 9.239, 5.818], [9.78, 8.729, 9.165], [3.966, 1.252, 19.721], [7.286, 2.826, 18.026], [3.94, 9.237, 19.731], [3.956, 8.948, 21.955], [0.455, 5.067, 23.434], [2.203, 1.111, 23.058], [3.662, 7.995, 17.761], [7.452, 3.704, 21.965], [5.753, 5.391, 19.39], [2.205, 6.364, 23.063], [9.194, 5.114, 21.483], [7.456, 7.512, 23.489], [9.192, -0.137, 21.471], [0.454, 7.51, 23.485], [4.081, 6.466, 19.17], [0.454, 3.701, 21.96], [7.448, 9.243, 19.793], [5.875, 5.489, 14.841], [0.483, 1.297, 19.634], [5.707, 7.834, 21.674], [2.218, 3.936, 17.95], [2.203, 5.113, 21.479], [9.189, 6.617, 17.844], [0.4, 7.828, 18.169], [7.452, 2.259, 23.487], [7.454, 8.95, 21.955], [9.201, 2.588, 21.671], [9.232, 5.247, 19.364], [9.203, 7.834, 21.671], [0.453, 8.949, 21.956], [7.448, -0.183, 23.429], [9.232, 3.628, 17.909], [7.502, 7.898, 18.166], [0.4, 9.185, 19.801], [9.2, 1.113, 23.057], [5.702, 2.587, 21.673], [2.243, 0.115, 19.387], [5.705, 5.116, 21.481], [6.408, 6.229, 17.506], [5.682, 9.012, 17.83], [0.588, 2.658, 18.093], [9.024, 5.312, 15.268], [3.956, -0.186, 23.428], [2.206, 2.584, 21.668], [0.454, 2.257, 23.48], [9.32, 0.074, 19.328], [5.701, -0.136, 21.469], [3.954, 7.508, 23.485], [6.091, 1.792, 15.114], [2.204, 7.834, 21.671], [7.46, 3.948, 19.755], [5.706, 6.363, 23.067], [7.643, 1.189, 19.143], [3.914, 2.685, 18.295], [5.702, 1.11, 23.058], [7.51, 7.727, 15.776], [3.89, 4.01, 19.894], [0.446, -0.184, 23.428], [5.68, -0.023, 19.299], [10.092, 0.918, 17.325], [2.224, 5.367, 19.352], [9.137, 9.192, 17.82], [2.034, 6.682, 17.74], [5.536, 1.365, 17.744], [7.451, 5.067, 23.445], [9.203, 6.364, 23.067], [3.951, 2.256, 23.487], [3.954, 3.7, 21.962], [2.201, -0.139, 21.475], [0.459, 3.944, 19.787], [3.954, 5.066, 23.437], [7.461, 6.543, 19.725], [0.312, 8.363, 16.111], [0.435, 6.43, 19.676], [5.62, 3.644, 15.074], [8.588, 9.992, 15.152], [2.748, 1.27, 14.326], [8.815, 2.156, 15.053], [0.859, 3.312, 15.622], [3.62, 8.231, 15.851], [1.658, 7.66, 14.145], [7.526, 1.02, 14.418], [3.951, 3.269, 15.93], [2.495, 3.017, 14.878], [2.87, 3.81, 13.31], [2.333, 1.435, 17.727], [2.083, 9.26, 17.917], [5.564, 3.875, 18.083], [7.133, 3.843, 16.171], [0.619, -0.125, 14.454], [9.682, 3.74, 14.783], [4.518, -0.015, 15.729], [7.275, 5.774, 15.89], [10.192, 10.036, 16.072]]}, "run_times": ["melt and quench of 2 cells with the learned potential PET-MAD, 64 runs (166 atoms): 2,059 to 6,243 s each on 4 vCPUs (AMD EPYC, Intel Xeon).", "r²SCAN relaxation, 128 runs (166 atoms): 95 to 902 s each on 16 vCPUs (AMD EPYC, Intel Xeon).", "HSE06 single point, 4 runs (166 atoms): 474 to 616 s each on 16 vCPUs (AMD EPYC)."]}